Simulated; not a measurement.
{"formula": "BaZn2As2", "space_group": "I4/mmm", "property": "Seebeck coefficient against doping and temperature", "of": {"carriers": "electrons"}, "method": {"name": "Boltzmann equation at a constant relaxation time, on r²SCAN's bands with spin–orbit coupling", "program": "The DFT code and BoltzTraP2 26.3.1", "known_error": "In our tests on six undoped semimetals at 300 K, it had the wrong sign in four, and missed the measured coefficients by 9 to 177 μV/K. In later tests with the DFT code on ScAs and WSi₂, whose bands overlap by over 1 eV, it had the right signs, and missed their small coefficients by up to 7 μV/K. In our tests on 18 doped crystals with gaps under 1 eV in r²SCAN, it missed 76 measured coefficients by 24 μV/K in the median, and nine in ten by under 100."}, "notes": ["BoltzTraP2 interpolated the bands from 182 k-points that symmetry leaves distinct, and misses further points near the edges by about 1 meV.", "Each mass is that of one parabolic band with as many electrons and the same conductivity or Seebeck coefficient. Those are of the electrons alone, and count the undoped crystal's own among them.", "The values without an axis are for grains of all orientations side by side.", "While one sign of carrier conducts, the coefficient depends on how the relaxation time changes with energy, and not on its length. The second set of values has scattering in proportion to the density of states, which in doped crystals missed measurements by more, nearly always falling short, and sometimes had the wrong sign. Among undoped semimetals it had the measured sign in CoSi, NbP, NbAs, TaAs and ScAs, but on r²SCAN's bands not in Fe₂VAl.", "Doping only moves the Fermi level in the static crystal's bands, which is crude at 10²¹ per cm³. Phonon drag and polarons are left out, and whether the crystal can be so doped or so heated isn't calculated.", "The remaining notes are on the crystal's structure and ground state.", "A real form can lie above another if it is made at high pressure or temperature. DFT can also misrank two forms, as r²SCAN puts rutile above anatase, and hcp Co above bcc."], "caution": "Some of these results are doubtful; see the notes after them.", "values": {"net_doping_per_cm3": [1e+18, 1e+19, 1e+20, 1e+21], "seebeck_coefficient_microvolt_per_K": {"300 K": [-28, -100, -47, null], "600 K": [-35, -71, -88, null], "900 K": [-39, -57, -111, null]}, "seebeck_coefficient_with_scattering_by_density_of_states_microvolt_per_K": {"300 K": [-40, -73, -24, null], "600 K": [-62, -73, -49, null], "900 K": [-76, -79, -66, null]}, "seebeck_coefficient_by_axis_microvolt_per_K": {"a": {"300 K": [-129, -136, -46, null], "600 K": [-123, -137, -89, null], "900 K": [-105, -116, -118, null]}, "c": {"300 K": [171, 102, -53, null], "600 K": [161, 142, -82, null], "900 K": [145, 134, -52, null]}}, "conductivity_over_relaxation_time_1e18_per_ohm_m_s": {"300 K": [1.1, 1.4, 9.4, null], "600 K": [2.6, 2.8, 9.2, null], "900 K": [4.6, 4.7, 9.5, null]}, "conductivity_over_relaxation_time_by_axis_1e18_per_ohm_m_s": {"a": {"300 K": [1.1, 1.8, 13, null], "600 K": [2.7, 3.2, 13, null], "900 K": [5.0, 5.4, 13, null]}, "c": {"300 K": [1.1, 0.65, 2.5, null], "600 K": [2.4, 2.0, 2.5, null], "900 K": [3.6, 3.3, 3.0, null]}}, "undoped_seebeck_coefficient_microvolt_per_K": {"300 K": -16, "600 K": -31, "900 K": -36}, "undoped_seebeck_coefficient_with_scattering_by_density_of_states_microvolt_per_K": {"300 K": -34, "600 K": -61, "900 K": -75}, "undoped_seebeck_coefficient_by_axis_microvolt_per_K": {"a": {"300 K": -124, "600 K": -121, "900 K": -103}, "c": {"300 K": 172, "600 K": 162, "900 K": 146}}, "undoped_conductivity_over_relaxation_time_1e18_per_ohm_m_s": {"300 K": 1.0, "600 K": 2.5, "900 K": 4.5}, "undoped_conductivity_over_relaxation_time_by_axis_1e18_per_ohm_m_s": {"a": {"300 K": 0.99, "600 K": 2.6, "900 K": 5.0}, "c": {"300 K": 1.1, "600 K": 2.4, "900 K": 3.7}}, "undoped_carriers_of_each_sign_per_cm3": {"300 K": 5.2e+18, "600 K": 1.5e+19, "900 K": 3.1e+19}, "fermi_level_above_the_conduction_band_bottom_eV": {"300 K": [0.01, 0.04, 0.22, null], "600 K": [0.02, 0.04, 0.21, null], "900 K": [0.04, 0.05, 0.19, null]}, "conductivity_mass_in_electron_masses": {"300 K": [0.26, 0.26, 0.3, null], "600 K": [0.28, 0.28, 0.31, null], "900 K": [0.3, 0.3, 0.32, null]}, "seebeck_mass_in_electron_masses": {"300 K": [0.33, 0.33, 0.34, null], "600 K": [0.34, 0.34, 0.35, null], "900 K": [0.35, 0.35, 0.36, null]}, "highest_power_factor_over_relaxation_time_1e10_W_per_m_K2_s": {"300 K": 2.7, "600 K": 7.2, "900 K": 13}, "doping_at_that_power_factor_per_cm3": {"300 K": 3e+19, "600 K": 9e+19, "900 K": 5e+20}, "seebeck_coefficient_at_that_power_factor_microvolt_per_K": {"300 K": -90, "600 K": -93, "900 K": -64}, "with_a_coefficient_of_at_least_100_microvolt_per_K": {"highest_power_factor_over_relaxation_time_1e10_W_per_m_K2_s": {"300 K": 2.6, "600 K": 7.0, "900 K": 13}, "doping_at_that_power_factor_per_cm3": {"300 K": 2e+19, "600 K": 7e+19, "900 K": 1e+20}, "seebeck_coefficient_at_that_power_factor_microvolt_per_K": {"300 K": -101, "600 K": -101, "900 K": -101}}, "overlap_of_these_bands_eV": 0.02}, "structure": {"cell": {"a": 4.113, "c": 13.636}, "sites": [["Ba", "2a", 0, 0, 0], ["Zn", "4d", 0, 0.5, 0.25], ["As", "4e", 0, 0, 0.3617]], "relaxed_in": "r²SCAN", "starting_structure": "a calculated one from the Materials Project"}, "ground_state": {"method": "r²SCAN", "program": "dft", "energy_above_hull_meV_per_atom": 28, "magnetic_order": "none"}, "notes_on_the_results": {"notes": ["The undoped crystal's own electrons and holes change the coefficient by 10 μV/K or more up to 10¹⁹ per cm³ at 300 K, up to 10¹⁹ at 600 K and up to 10²⁰ at 900 K, and the second set's often at heavier doping and lower temperature too. Those values hang on the overlap, and on giving electrons and holes the same relaxation time. r²SCAN can close a real gap. HSE06 gives these bands a gap of 0.27 eV.", "The bands have an overlap of 0.02 eV, against a gap or overlap of under 0.05 eV without spin–orbit coupling. A narrow gap or an overlap can change much with the method, and these results with it.", "Within 0.3 eV of their bottom, the conduction bands have minima at the zone-boundary point k = (0, 0, 1) (one valley). Here k is in the reciprocal axes of the conventional cell. Valleys with a barrier of under 15 meV between them count as one.", "If the real crystal has a gap, even HSE06 may leave it too narrow or closed, since the structure was relaxed without one, which can move the bonds that set it.", "The undoped values hang on the overlap, and the coefficient above all on the assumption that electrons and holes have the same relaxation time.", "A null Seebeck coefficient at one doping is where the Fermi level would lie over 0.5 eV beyond the overlap, which wasn't calculated.", "The highest power factor is sought among the dopings of 10¹⁷ to 10²¹ per cm³ that give the coefficient the carriers' own sign, and leave the Fermi level within 0.5 eV of the overlap. At 900 K it is still rising at one of those limits. At 300, 600 and 900 K its coefficient is under 100 μV/K in size, so the carriers' own conduction of heat would leave a poor thermoelectric.", "The remaining notes are on the crystal's structure and ground state.", "The crystal lies 28 meV per atom above another structure of this formula, a measured one (COD 7221354) in space group Pnma.", "The ground state's bands, in r²SCAN, touch or overlap only slightly, and that functional can close a real gap."]}, "run_times": {"this_property": ["r²SCAN+SOC single point with band energies, 4 runs (5 atoms, 512 k-points): from 11 s (bands at 57 k-points) to 13 s (bands at 84 k-points) on 16 vCPUs (AMD EPYC), summing to 48 s.", "BoltzTraP2, band interpolation and Boltzmann transport (5 atoms, 5 bands, 182 irreducible k-points): 13 s on 4 vCPUs (AMD EPYC).", "BoltzTraP2, band interpolation and search for valleys (5 atoms, 5 bands, 182 irreducible k-points): 11 s on 4 vCPUs (AMD EPYC).", "Together these used 14 vCPU-minutes."]}}